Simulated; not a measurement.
{"series": "Guests in Ta₂N, on the Ta site", "what_changes": "the guest", "about": "These values are gathered from the members' own records, and the series may have further members that aren't given here. A pair of members is compared in the methods that have both. The methods disagree on it if two put it in opposite orders, each by more than any stated margin, and it's otherwise too close to tell if one is within that margin. Signs are counted likewise. A percentage is null where the mean size is within the margin. Agreement between methods doesn't show that they're right.", "quantities": [{"quantity": "the solution energy from the guest's element, with the replaced atom going to its own pure element, in eV", "methods_and_checks": ["Calculated in the DFT code at 0 K, at r²SCAN's structures, which began from a learned potential's search. The other methods are single points. These solution energies haven't been checked against measurements."], "members": [{"member": "Li", "r²SCAN": 0.91, "PBEsol": 1.04, "RPBE": 0.78, "optB86b-vdW": 0.96}, {"member": "Be", "r²SCAN": 2.3, "PBEsol": 2.3, "RPBE": 2.06, "optB86b-vdW": 2.25}, {"member": "Na", "r²SCAN": 2.32, "PBEsol": 2.58, "RPBE": 2.39, "optB86b-vdW": 2.41}, {"member": "Mg", "r²SCAN": 1.03, "PBEsol": 1.17, "RPBE": 1.01, "optB86b-vdW": 1.08}, {"member": "Al", "r²SCAN": 1.38, "PBEsol": 1.37, "RPBE": 1.28, "optB86b-vdW": 1.36}, {"member": "Si", "r²SCAN": 3.14, "PBEsol": 2.78, "RPBE": 2.8, "optB86b-vdW": 2.92}, {"member": "K", "r²SCAN": 5.39, "PBEsol": 5.32, "RPBE": 5.44, "optB86b-vdW": 5.09}, {"member": "Ca", "r²SCAN": 1.49, "PBEsol": 1.47, "RPBE": 1.55, "optB86b-vdW": 1.31}, {"member": "Sc", "r²SCAN": -0.9, "PBEsol": -0.81, "RPBE": -0.77, "optB86b-vdW": -0.88}, {"member": "Ti", "r²SCAN": -0.93, "PBEsol": -0.88, "RPBE": -0.85, "optB86b-vdW": -0.88}, {"member": "V", "r²SCAN": 0.19, "PBEsol": 0.22, "RPBE": 0.17, "optB86b-vdW": 0.21}, {"member": "Cr", "r²SCAN": 1.4, "PBEsol": 1.51, "RPBE": 1.32, "optB86b-vdW": 1.45}, {"member": "Mn", "r²SCAN": 1.22, "PBEsol": 1.74, "RPBE": 1.36, "optB86b-vdW": 1.61}, {"member": "Fe", "r²SCAN": 1.98, "PBEsol": 2.1, "RPBE": 1.85, "optB86b-vdW": 2.02}, {"member": "Co", "r²SCAN": 2.32, "PBEsol": 2.43, "RPBE": 2.2, "optB86b-vdW": 2.35}, {"member": "Ni", "r²SCAN": 2.3, "PBEsol": 2.28, "RPBE": 2.01, "optB86b-vdW": 2.18}, {"member": "Cu", "r²SCAN": 2.52, "PBEsol": 2.59, "RPBE": 2.3, "optB86b-vdW": 2.49}, {"member": "Zn", "r²SCAN": 2.3, "PBEsol": 2.38, "RPBE": 2.18, "optB86b-vdW": 2.32}, {"member": "Ga", "r²SCAN": 2.51, "PBEsol": 2.44, "RPBE": 2.33, "optB86b-vdW": 2.46}, {"member": "Ge", "r²SCAN": 3.5, "PBEsol": 3.17, "RPBE": 3.11, "optB86b-vdW": 3.2}, {"member": "Y", "r²SCAN": 0.51, "PBEsol": 0.51, "RPBE": 0.5, "optB86b-vdW": 0.4}, {"member": "Zr", "r²SCAN": -0.62, "PBEsol": -0.59, "RPBE": -0.6, "optB86b-vdW": -0.63}, {"member": "Mo", "r²SCAN": 1.07, "PBEsol": 0.97, "RPBE": 0.95, "optB86b-vdW": 0.97}, {"member": "Ru", "r²SCAN": 2.25, "PBEsol": 2.2, "RPBE": 2.07, "optB86b-vdW": 2.15}, {"member": "Rh", "r²SCAN": 2.15, "PBEsol": 2.22, "RPBE": 1.96, "optB86b-vdW": 2.12}, {"member": "Ag", "r²SCAN": 3.38, "PBEsol": 3.35, "RPBE": 3.19, "optB86b-vdW": 3.29}, {"member": "Cd", "r²SCAN": 3.3, "PBEsol": 3.34, "RPBE": 3.26, "optB86b-vdW": 3.29}, {"member": "In", "r²SCAN": 3.24, "PBEsol": 3.3, "RPBE": 3.28, "optB86b-vdW": 3.31}, {"member": "Sn", "r²SCAN": 3.68, "PBEsol": 3.59, "RPBE": 3.54, "optB86b-vdW": 3.63}, {"member": "Sb", "r²SCAN": 4.59, "PBEsol": 4.28, "RPBE": 4.25, "optB86b-vdW": 4.34}, {"member": "La", "r²SCAN": 3.17, "PBEsol": 2.99, "RPBE": 2.85, "optB86b-vdW": 2.87}, {"member": "Hf", "r²SCAN": -0.69, "PBEsol": -0.63, "RPBE": -0.59, "optB86b-vdW": -0.65}, {"member": "W", "r²SCAN": 1.42, "PBEsol": 1.27, "RPBE": 1.29, "optB86b-vdW": 1.27}, {"member": "Re", "r²SCAN": 2.08, "PBEsol": 1.99, "RPBE": 1.97, "optB86b-vdW": 1.97}, {"member": "Os", "r²SCAN": 2.92, "PBEsol": 2.83, "RPBE": 2.75, "optB86b-vdW": 2.78}, {"member": "Ir", "r²SCAN": 2.67, "PBEsol": 2.77, "RPBE": 2.46, "optB86b-vdW": 2.62}, {"member": "Pt", "r²SCAN": 2.45, "PBEsol": 2.54, "RPBE": 2.25, "optB86b-vdW": 2.41}, {"member": "Au", "r²SCAN": 3.44, "PBEsol": 3.41, "RPBE": 3.2, "optB86b-vdW": 3.32}, {"member": "Bi", "r²SCAN": 5.67, "PBEsol": 5.33, "RPBE": 5.28, "optB86b-vdW": 5.32}], "agreement": {"margin": 0.05, "PBEsol against r²SCAN": {"on_each_member's_sign": {"agree": 39, "disagree": 0}, "on_each_pair's_order": {"agree": 696, "disagree": 12, "too_close_to_tell": 33}, "mean_difference": -0.00462, "mean_absolute_difference_as_percent_of_the_mean_size": 5.0, "mean_absolute_difference_in_changes_between_members_as_percent_of_their_mean_size": 10.1}, "RPBE against r²SCAN": {"on_each_member's_sign": {"agree": 39, "disagree": 0}, "on_each_pair's_order": {"agree": 697, "disagree": 14, "too_close_to_tell": 30}, "mean_difference": -0.12, "mean_absolute_difference_as_percent_of_the_mean_size": 6.8, "mean_absolute_difference_in_changes_between_members_as_percent_of_their_mean_size": 9.6}, "optB86b-vdW against r²SCAN": {"on_each_member's_sign": {"agree": 39, "disagree": 0}, "on_each_pair's_order": {"agree": 697, "disagree": 9, "too_close_to_tell": 35}, "mean_difference": -0.0605, "mean_absolute_difference_as_percent_of_the_mean_size": 4.7, "mean_absolute_difference_in_changes_between_members_as_percent_of_their_mean_size": 8.6}}}, {"quantity": "the migration barrier of the guest and a vacancy as a pair, along the easiest direction, in eV", "methods_and_checks": ["Calculated in the DFT code at 0 K, at r²SCAN's structures, which began from a learned potential's search. The other methods are single points. In compounds, activation energies were on average 51% off the measured ones, and 9 of 10 were too high. That misses our mark for the values."], "members": [{"member": "Li", "r²SCAN": 3.63, "PBEsol": 3.56, "RPBE": 3.43, "optB86b-vdW": 3.44}, {"member": "Be", "r²SCAN": 3.24, "PBEsol": 3.21, "RPBE": 2.98, "optB86b-vdW": 3.15}, {"member": "Na", "r²SCAN": 4.11, "PBEsol": 4.16, "RPBE": 3.91, "optB86b-vdW": 3.99}, {"member": "Mg", "r²SCAN": 3.81, "PBEsol": 3.86, "RPBE": 3.61, "optB86b-vdW": 3.71}, {"member": "Al", "r²SCAN": 3.51, "PBEsol": 3.56, "RPBE": 3.28, "optB86b-vdW": 3.44}, {"member": "Si", "r²SCAN": 3.63, "PBEsol": 3.53, "RPBE": 3.38, "optB86b-vdW": 3.48}, {"member": "K", "r²SCAN": 5.15, "PBEsol": 5.07, "RPBE": 4.81, "optB86b-vdW": 4.95}, {"member": "Ca", "r²SCAN": 3.9, "PBEsol": 3.94, "RPBE": 3.7, "optB86b-vdW": 3.78}, {"member": "Sc", "r²SCAN": 3.75, "PBEsol": 3.76, "RPBE": 3.54, "optB86b-vdW": 3.63}, {"member": "Ti", "r²SCAN": 3.57, "PBEsol": 3.56, "RPBE": 3.38, "optB86b-vdW": 3.42}, {"member": "V", "r²SCAN": 3.55, "PBEsol": 3.57, "RPBE": 3.4, "optB86b-vdW": 3.45}, {"member": "Cr", "r²SCAN": 3.24, "PBEsol": 3.17, "RPBE": 2.87, "optB86b-vdW": 2.96}, {"member": "Mn", "r²SCAN": 3.45, "PBEsol": 3.06, "RPBE": 3.07, "optB86b-vdW": 3.0}, {"member": "Fe", "r²SCAN": 3.2, "PBEsol": 3.13, "RPBE": 3.02, "optB86b-vdW": 3.03}, {"member": "Co", "note": "Its own record lists a doubt.", "r²SCAN": 3.22, "PBEsol": 3.18, "RPBE": 3.03, "optB86b-vdW": 3.07}, {"member": "Ni", "r²SCAN": 3.27, "PBEsol": 3.24, "RPBE": 3.04, "optB86b-vdW": 3.12}, {"member": "Cu", "r²SCAN": 3.28, "PBEsol": 3.28, "RPBE": 3.16, "optB86b-vdW": 3.21}, {"member": "Zn", "r²SCAN": 3.58, "PBEsol": 3.62, "RPBE": 3.39, "optB86b-vdW": 3.53}, {"member": "Ga", "r²SCAN": 3.89, "PBEsol": 3.84, "RPBE": 3.65, "optB86b-vdW": 3.77}, {"member": "Ge", "note": "Its own record lists a doubt.", "r²SCAN": 3.68, "PBEsol": 3.59, "RPBE": 3.48, "optB86b-vdW": 3.58}, {"member": "Y", "r²SCAN": 3.68, "PBEsol": 3.71, "RPBE": 3.47, "optB86b-vdW": 3.56}, {"member": "Zr", "r²SCAN": 3.67, "PBEsol": 3.67, "RPBE": 3.46, "optB86b-vdW": 3.54}, {"member": "Mo", "r²SCAN": 3.65, "PBEsol": 3.68, "RPBE": 3.46, "optB86b-vdW": 3.56}, {"member": "Ru", "r²SCAN": 3.44, "PBEsol": 3.41, "RPBE": 3.26, "optB86b-vdW": 3.31}, {"member": "Rh", "r²SCAN": 3.24, "PBEsol": 3.37, "RPBE": 3.09, "optB86b-vdW": 3.18}, {"member": "Ag", "r²SCAN": 4.05, "PBEsol": 4.08, "RPBE": 3.86, "optB86b-vdW": 3.96}, {"member": "Cd", "r²SCAN": 3.95, "PBEsol": 4.01, "RPBE": 3.77, "optB86b-vdW": 3.88}, {"member": "In", "r²SCAN": 3.97, "PBEsol": 3.98, "RPBE": 3.78, "optB86b-vdW": 3.87}, {"member": "Sn", "note": "Its own record lists a doubt.", "r²SCAN": 3.96, "PBEsol": 3.92, "RPBE": 3.76, "optB86b-vdW": 3.85}, {"member": "Sb", "note": "Its own record lists a doubt.", "r²SCAN": 4.38, "PBEsol": 4.24, "RPBE": 4.05, "optB86b-vdW": 4.2}, {"member": "La", "r²SCAN": 4.43, "PBEsol": 4.37, "RPBE": 3.98, "optB86b-vdW": 4.27}, {"member": "Hf", "r²SCAN": 3.72, "PBEsol": 3.7, "RPBE": 3.49, "optB86b-vdW": 3.58}, {"member": "Ta (the host's own)", "r²SCAN": 3.66, "PBEsol": 3.68, "RPBE": 3.48, "optB86b-vdW": 3.56}, {"member": "W", "r²SCAN": 3.73, "PBEsol": 3.82, "RPBE": 3.52, "optB86b-vdW": 3.65}, {"member": "Re", "r²SCAN": 3.67, "PBEsol": 3.68, "RPBE": 3.47, "optB86b-vdW": 3.56}, {"member": "Os", "r²SCAN": 3.43, "PBEsol": 3.53, "RPBE": 3.25, "optB86b-vdW": 3.32}, {"member": "Ir", "r²SCAN": 3.14, "PBEsol": 3.2, "RPBE": 2.96, "optB86b-vdW": 3.08}, {"member": "Pt", "note": "Its own record lists a doubt.", "r²SCAN": 3.69, "PBEsol": 3.56, "RPBE": 3.4, "optB86b-vdW": 3.54}, {"member": "Au", "r²SCAN": 4.19, "PBEsol": 4.13, "RPBE": 3.97, "optB86b-vdW": 4.07}, {"member": "Bi", "note": "Its own record lists a doubt.", "r²SCAN": 4.56, "PBEsol": 4.45, "RPBE": 4.19, "optB86b-vdW": 4.35}], "agreement": {"margin": 0.05, "PBEsol against r²SCAN": {"on_each_member's_sign": {"agree": 40, "disagree": 0}, "on_each_pair's_order": {"agree": 654, "disagree": 10, "too_close_to_tell": 116}, "mean_difference": -0.0198, "mean_absolute_difference_as_percent_of_the_mean_size": 1.6, "mean_absolute_difference_in_changes_between_members_as_percent_of_their_mean_size": 20.0}, "RPBE against r²SCAN": {"on_each_member's_sign": {"agree": 40, "disagree": 0}, "on_each_pair's_order": {"agree": 676, "disagree": 2, "too_close_to_tell": 102}, "mean_difference": -0.227, "mean_absolute_difference_as_percent_of_the_mean_size": 6.1, "mean_absolute_difference_in_changes_between_members_as_percent_of_their_mean_size": 15.8}, "optB86b-vdW against r²SCAN": {"on_each_member's_sign": {"agree": 40, "disagree": 0}, "on_each_pair's_order": {"agree": 672, "disagree": 7, "too_close_to_tell": 101}, "mean_difference": -0.132, "mean_absolute_difference_as_percent_of_the_mean_size": 3.5, "mean_absolute_difference_in_changes_between_members_as_percent_of_their_mean_size": 14.5}}}, {"quantity": "the activation energy at a fixed concentration of vacancies, in eV", "methods_and_checks": ["Calculated in the DFT code at 0 K, at r²SCAN's structures, which began from a learned potential's search. The other methods are single points. In compounds, activation energies were on average 51% off the measured ones, and 9 of 10 were too high. That misses our mark for the values."], "members": [{"member": "Li", "r²SCAN": 3.38, "PBEsol": 3.3, "RPBE": 3.2, "optB86b-vdW": 3.2}, {"member": "Be", "r²SCAN": 2.83, "PBEsol": 2.93, "RPBE": 2.63, "optB86b-vdW": 2.8}, {"member": "Na", "r²SCAN": 3.79, "PBEsol": 3.81, "RPBE": 3.58, "optB86b-vdW": 3.68}, {"member": "Mg", "r²SCAN": 3.81, "PBEsol": 3.81, "RPBE": 3.6, "optB86b-vdW": 3.68}, {"member": "Al", "r²SCAN": 3.41, "PBEsol": 3.46, "RPBE": 3.18, "optB86b-vdW": 3.33}, {"member": "Si", "r²SCAN": 2.39, "PBEsol": 2.54, "RPBE": 2.31, "optB86b-vdW": 2.39}, {"member": "K", "r²SCAN": 3.53, "PBEsol": 3.58, "RPBE": 3.36, "optB86b-vdW": 3.47}, {"member": "Ca", "r²SCAN": 3.67, "PBEsol": 3.68, "RPBE": 3.46, "optB86b-vdW": 3.56}, {"member": "Sc", "r²SCAN": 3.76, "PBEsol": 3.76, "RPBE": 3.56, "optB86b-vdW": 3.64}, {"member": "Ti", "r²SCAN": 3.57, "PBEsol": 3.56, "RPBE": 3.38, "optB86b-vdW": 3.42}, {"member": "V", "r²SCAN": 3.39, "PBEsol": 3.39, "RPBE": 3.23, "optB86b-vdW": 3.28}, {"member": "Cr", "r²SCAN": 2.97, "PBEsol": 2.8, "RPBE": 2.55, "optB86b-vdW": 2.62}, {"member": "Mn", "r²SCAN": 3.31, "PBEsol": 2.76, "RPBE": 2.87, "optB86b-vdW": 2.73}, {"member": "Fe", "r²SCAN": 2.97, "PBEsol": 2.76, "RPBE": 2.73, "optB86b-vdW": 2.7}, {"member": "Co", "note": "Its own record lists a doubt.", "r²SCAN": 2.88, "PBEsol": 2.71, "RPBE": 2.61, "optB86b-vdW": 2.62}, {"member": "Ni", "r²SCAN": 2.94, "PBEsol": 2.9, "RPBE": 2.77, "optB86b-vdW": 2.82}, {"member": "Cu", "r²SCAN": 3.17, "PBEsol": 3.15, "RPBE": 3.04, "optB86b-vdW": 3.06}, {"member": "Zn", "r²SCAN": 3.38, "PBEsol": 3.42, "RPBE": 3.18, "optB86b-vdW": 3.3}, {"member": "Ga", "r²SCAN": 3.2, "PBEsol": 3.28, "RPBE": 3.03, "optB86b-vdW": 3.16}, {"member": "Ge", "note": "Its own record lists a doubt.", "r²SCAN": 2.51, "PBEsol": 2.6, "RPBE": 2.43, "optB86b-vdW": 2.5}, {"member": "Y", "r²SCAN": 3.6, "PBEsol": 3.6, "RPBE": 3.41, "optB86b-vdW": 3.48}, {"member": "Zr", "r²SCAN": 3.62, "PBEsol": 3.63, "RPBE": 3.43, "optB86b-vdW": 3.5}, {"member": "Mo", "r²SCAN": 3.39, "PBEsol": 3.44, "RPBE": 3.22, "optB86b-vdW": 3.32}, {"member": "Ru", "r²SCAN": 2.83, "PBEsol": 2.85, "RPBE": 2.69, "optB86b-vdW": 2.75}, {"member": "Rh", "r²SCAN": 2.83, "PBEsol": 2.9, "RPBE": 2.72, "optB86b-vdW": 2.77}, {"member": "Ag", "r²SCAN": 3.63, "PBEsol": 3.67, "RPBE": 3.43, "optB86b-vdW": 3.52}, {"member": "Cd", "r²SCAN": 3.51, "PBEsol": 3.56, "RPBE": 3.33, "optB86b-vdW": 3.41}, {"member": "In", "r²SCAN": 3.53, "PBEsol": 3.53, "RPBE": 3.34, "optB86b-vdW": 3.41}, {"member": "Sn", "note": "Its own record lists a doubt.", "r²SCAN": 3.15, "PBEsol": 3.21, "RPBE": 2.99, "optB86b-vdW": 3.05}, {"member": "Sb", "note": "Its own record lists a doubt.", "r²SCAN": 2.86, "PBEsol": 2.93, "RPBE": 2.72, "optB86b-vdW": 2.81}, {"member": "La", "r²SCAN": 3.32, "PBEsol": 3.33, "RPBE": 3.19, "optB86b-vdW": 3.25}, {"member": "Hf", "r²SCAN": 3.69, "PBEsol": 3.67, "RPBE": 3.47, "optB86b-vdW": 3.55}, {"member": "W", "r²SCAN": 3.48, "PBEsol": 3.61, "RPBE": 3.3, "optB86b-vdW": 3.44}, {"member": "Re", "r²SCAN": 3.21, "PBEsol": 3.27, "RPBE": 3.04, "optB86b-vdW": 3.15}, {"member": "Os", "r²SCAN": 2.77, "PBEsol": 2.94, "RPBE": 2.65, "optB86b-vdW": 2.74}, {"member": "Ir", "r²SCAN": 2.81, "PBEsol": 2.78, "RPBE": 2.66, "optB86b-vdW": 2.72}, {"member": "Pt", "note": "Its own record lists a doubt.", "r²SCAN": 3.17, "PBEsol": 3.1, "RPBE": 2.96, "optB86b-vdW": 3.02}, {"member": "Au", "r²SCAN": 3.41, "PBEsol": 3.42, "RPBE": 3.23, "optB86b-vdW": 3.31}, {"member": "Bi", "note": "Its own record lists a doubt.", "r²SCAN": 2.78, "PBEsol": 2.85, "RPBE": 2.64, "optB86b-vdW": 2.72}], "agreement": {"margin": 0.05, "PBEsol against r²SCAN": {"on_each_member's_sign": {"agree": 39, "disagree": 0}, "on_each_pair's_order": {"agree": 617, "disagree": 26, "too_close_to_tell": 98}, "mean_difference": 0.00103, "mean_absolute_difference_as_percent_of_the_mean_size": 2.2, "mean_absolute_difference_in_changes_between_members_as_percent_of_their_mean_size": 26.0}, "RPBE against r²SCAN": {"on_each_member's_sign": {"agree": 39, "disagree": 0}, "on_each_pair's_order": {"agree": 638, "disagree": 13, "too_close_to_tell": 90}, "mean_difference": -0.188, "mean_absolute_difference_as_percent_of_the_mean_size": 5.8, "mean_absolute_difference_in_changes_between_members_as_percent_of_their_mean_size": 15.8}, "optB86b-vdW against r²SCAN": {"on_each_member's_sign": {"agree": 39, "disagree": 0}, "on_each_pair's_order": {"agree": 624, "disagree": 21, "too_close_to_tell": 96}, "mean_difference": -0.117, "mean_absolute_difference_as_percent_of_the_mean_size": 3.6, "mean_absolute_difference_in_changes_between_members_as_percent_of_their_mean_size": 21.7}}}, {"quantity": "the binding energy of the lowest pair of the guest and a vacancy, positive where they attract, in eV", "methods_and_checks": ["Calculated in the DFT code at 0 K, at r²SCAN's structures, which began from a learned potential's search. The other methods are single points. In compounds, activation energies were on average 51% off the measured ones, and 9 of 10 were too high. That misses our mark for the values."], "members": [{"member": "Li", "r²SCAN": 0.24, "PBEsol": 0.26, "RPBE": 0.23, "optB86b-vdW": 0.24}, {"member": "Be", "r²SCAN": 0.41, "PBEsol": 0.28, "RPBE": 0.35, "optB86b-vdW": 0.35}, {"member": "Na", "r²SCAN": 0.32, "PBEsol": 0.35, "RPBE": 0.33, "optB86b-vdW": 0.31}, {"member": "Mg", "r²SCAN": 0.0, "PBEsol": 0.05, "RPBE": 0.01, "optB86b-vdW": 0.03}, {"member": "Al", "r²SCAN": 0.1, "PBEsol": 0.1, "RPBE": 0.09, "optB86b-vdW": 0.11}, {"member": "Si", "r²SCAN": 1.24, "PBEsol": 1.0, "RPBE": 1.07, "optB86b-vdW": 1.09}, {"member": "K", "r²SCAN": 1.62, "PBEsol": 1.49, "RPBE": 1.45, "optB86b-vdW": 1.47}, {"member": "Ca", "r²SCAN": 0.24, "PBEsol": 0.27, "RPBE": 0.24, "optB86b-vdW": 0.23}, {"member": "Sc", "r²SCAN": -0.01, "PBEsol": -0.01, "RPBE": -0.01, "optB86b-vdW": -0.01}, {"member": "Ti", "r²SCAN": -0.01, "PBEsol": 0.0, "RPBE": -0.01, "optB86b-vdW": 0.0}, {"member": "V", "r²SCAN": 0.16, "PBEsol": 0.18, "RPBE": 0.17, "optB86b-vdW": 0.17}, {"member": "Cr", "r²SCAN": 0.27, "PBEsol": 0.37, "RPBE": 0.31, "optB86b-vdW": 0.34}, {"member": "Mn", "r²SCAN": 0.14, "PBEsol": 0.3, "RPBE": 0.2, "optB86b-vdW": 0.27}, {"member": "Fe", "r²SCAN": 0.23, "PBEsol": 0.36, "RPBE": 0.28, "optB86b-vdW": 0.33}, {"member": "Co", "note": "Its own record lists a doubt.", "r²SCAN": 0.33, "PBEsol": 0.47, "RPBE": 0.42, "optB86b-vdW": 0.45}, {"member": "Ni", "r²SCAN": 0.34, "PBEsol": 0.34, "RPBE": 0.28, "optB86b-vdW": 0.29}, {"member": "Cu", "r²SCAN": 0.11, "PBEsol": 0.13, "RPBE": 0.13, "optB86b-vdW": 0.14}, {"member": "Zn", "r²SCAN": 0.2, "PBEsol": 0.21, "RPBE": 0.21, "optB86b-vdW": 0.23}, {"member": "Ga", "r²SCAN": 0.7, "PBEsol": 0.56, "RPBE": 0.63, "optB86b-vdW": 0.62}, {"member": "Ge", "note": "Its own record lists a doubt.", "r²SCAN": 1.16, "PBEsol": 0.98, "RPBE": 1.05, "optB86b-vdW": 1.08}, {"member": "Y", "r²SCAN": 0.08, "PBEsol": 0.11, "RPBE": 0.07, "optB86b-vdW": 0.08}, {"member": "Zr", "r²SCAN": 0.04, "PBEsol": 0.04, "RPBE": 0.04, "optB86b-vdW": 0.04}, {"member": "Mo", "r²SCAN": 0.26, "PBEsol": 0.24, "RPBE": 0.24, "optB86b-vdW": 0.23}, {"member": "Ru", "r²SCAN": 0.61, "PBEsol": 0.57, "RPBE": 0.57, "optB86b-vdW": 0.55}, {"member": "Rh", "r²SCAN": 0.41, "PBEsol": 0.47, "RPBE": 0.37, "optB86b-vdW": 0.42}, {"member": "Ag", "r²SCAN": 0.43, "PBEsol": 0.41, "RPBE": 0.42, "optB86b-vdW": 0.44}, {"member": "Cd", "r²SCAN": 0.44, "PBEsol": 0.45, "RPBE": 0.44, "optB86b-vdW": 0.47}, {"member": "In", "r²SCAN": 0.44, "PBEsol": 0.45, "RPBE": 0.44, "optB86b-vdW": 0.47}, {"member": "Sn", "note": "Its own record lists a doubt.", "r²SCAN": 0.8, "PBEsol": 0.71, "RPBE": 0.77, "optB86b-vdW": 0.79}, {"member": "Sb", "note": "Its own record lists a doubt.", "r²SCAN": 1.52, "PBEsol": 1.31, "RPBE": 1.33, "optB86b-vdW": 1.39}, {"member": "La", "r²SCAN": 1.11, "PBEsol": 1.04, "RPBE": 0.79, "optB86b-vdW": 1.01}, {"member": "Hf", "r²SCAN": 0.03, "PBEsol": 0.03, "RPBE": 0.03, "optB86b-vdW": 0.03}, {"member": "W", "r²SCAN": 0.24, "PBEsol": 0.21, "RPBE": 0.22, "optB86b-vdW": 0.21}, {"member": "Re", "r²SCAN": 0.47, "PBEsol": 0.42, "RPBE": 0.43, "optB86b-vdW": 0.42}, {"member": "Os", "r²SCAN": 0.65, "PBEsol": 0.59, "RPBE": 0.6, "optB86b-vdW": 0.58}, {"member": "Ir", "r²SCAN": 0.33, "PBEsol": 0.42, "RPBE": 0.3, "optB86b-vdW": 0.36}, {"member": "Pt", "note": "Its own record lists a doubt.", "r²SCAN": 0.52, "PBEsol": 0.47, "RPBE": 0.44, "optB86b-vdW": 0.52}, {"member": "Au", "r²SCAN": 0.78, "PBEsol": 0.71, "RPBE": 0.73, "optB86b-vdW": 0.75}, {"member": "Bi", "note": "Its own record lists a doubt.", "r²SCAN": 1.78, "PBEsol": 1.6, "RPBE": 1.55, "optB86b-vdW": 1.63}], "agreement": {"margin": 0.05, "PBEsol against r²SCAN": {"on_each_member's_sign": {"agree": 34, "disagree": 0, "too_close_to_tell": 5}, "on_each_pair's_order": {"agree": 631, "disagree": 10, "too_close_to_tell": 100}, "mean_difference": -0.0203, "mean_absolute_difference_as_percent_of_the_mean_size": 14.0, "mean_absolute_difference_in_changes_between_members_as_percent_of_their_mean_size": 21.3}, "RPBE against r²SCAN": {"on_each_member's_sign": {"agree": 34, "disagree": 0, "too_close_to_tell": 5}, "on_each_pair's_order": {"agree": 645, "disagree": 1, "too_close_to_tell": 95}, "mean_difference": -0.039, "mean_absolute_difference_as_percent_of_the_mean_size": 11.3, "mean_absolute_difference_in_changes_between_members_as_percent_of_their_mean_size": 16.9}, "optB86b-vdW against r²SCAN": {"on_each_member's_sign": {"agree": 34, "disagree": 0, "too_close_to_tell": 5}, "on_each_pair's_order": {"agree": 646, "disagree": 2, "too_close_to_tell": 93}, "mean_difference": -0.0154, "mean_absolute_difference_as_percent_of_the_mean_size": 10.1, "mean_absolute_difference_in_changes_between_members_as_percent_of_their_mean_size": 15.3}}}]}